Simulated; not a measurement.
{"formula": "PdSe2", "space_group": "Pbca", "property": "the electronic and static permittivities, Born charges and optical vibrations at Γ", "method": {"name": "the dielectric response, starting from the crystal as relaxed in r²SCAN0", "program": "our DFT code", "run_in": "r²SCAN0", "by_quantity": ["birefringence: r²SCAN0, of the electrons alone, at long wavelengths; in size", "refractive index: r²SCAN0, of the electrons alone, at long wavelengths"], "in_general": "Perturbation theory gives the electronic permittivity and, except in most magnets, the Born charges. Where it can't take the ground state's functional, another stands in. Harmonic vibrations give the ions' part. Against measurements, r²SCAN's electronic permittivity was typically 5% off (HSE06's 2%), at worst 31% high or 66% low, and the top frequency 3%. Across 120 crystals, r²SCAN's static permittivity was typically 4% off below 20, and 21% above. Our DFT code gives the electrons' response and force constants. A repeat uses VASP. Our own scripts take slopes where runs give only forces or Berry phases, impose symmetry and sum rules, find the modes, and apply Gonze and Lee's formulas.", "caveats": ["Our DFT code calculated the response to a field and the vibrations at Γ by perturbation theory in r²SCAN0, for the relaxed crystal. The force constants come from a coarser k-mesh than usual, and are corrected by the change that r²SCAN shows between the two. The field's k-mesh was a little too coarse. So the response is corrected by two thirds of the change that r²SCAN shows from that mesh to a converged one, since HSE06's electronic permittivity changed by about that share in our tests."]}, "caution": "Some of these results are doubtful; see the notes after them.", "structure": {"cell": {"a": 5.698, "b": 5.844, "c": 8.429}, "sites": [["Pd", "4a", 0, 0, 0], ["Se", "8c", 0.11, 0.1179, 0.4143]], "relaxed_in": "r²SCAN0", "starting_structure": "a measured one from the Crystallography Open Database"}, "values": {"electronic_permittivity": 9.28, "static_permittivity": 9.9, "refractive_index": 3.046, "birefringence": 1.186, "lowest_optical_vibration_at_Γ_in_cm⁻¹": 15, "highest_vibration_at_Γ_without_the_longitudinal_shift_in_cm⁻¹": 293, "highest_vibration_at_Γ_with_the_longitudinal_shift_in_cm⁻¹": 293}, "notes_on_the_results": {"notes": ["Our DFT code calculated the response to a field and the vibrations at Γ by perturbation theory in r²SCAN0, for the relaxed crystal. The force constants come from a coarser k-mesh than usual, and are corrected by the change that r²SCAN shows between the two. The field's k-mesh was a little too coarse. So the response is corrected by two thirds of the change that r²SCAN shows from that mesh to a converged one, since HSE06's electronic permittivity changed by about that share in our tests. Uncorrected, its mean is 9.02.", "Electronic permittivity ε∞, with the ions held: 11.31 along a, 11.60 along b and 4.93 along c, with a mean of 9.28. Well below the gap and above the vibrations, the mean gives a refractive index of 3.046, and the birefringence is 1.186. Light that passes straight through the layers has indices of 3.363 and 3.406, which differ by 0.044.", "Born charges in e, as means over directions: Pd −0.24 (principal values −0.58, −0.32 and +0.18), Se +0.12 (principal values −0.67, −0.07 and +1.10).", "Static permittivity, with the ions free and the cell held: 12.2 along a, 12.6 along b and 4.98 along c, with a mean of 9.91. For a field straight across the layers it is 4.98. Of the 0.63 that the ions add to the mean, 0.27 comes from the vibration at 127 cm⁻¹ (kinetic energy 60% Se and 40% Pd), 0.16 from that at 143 cm⁻¹ (57% Se and 43% Pd) and 0.11 from that at 106 cm⁻¹ (97% Se). The polar vibrations' mean frequency, weighted by what each adds and taken over inverse squares, is 129 cm⁻¹. That leaves out those under 106 cm⁻¹, which together add only 0.02.", "Optical vibrations at Γ, without the longitudinal shift, run from 15 to 293 cm⁻¹, and number 33. The lowest one's kinetic energy is 59% Se and 41% Pd, and the highest one's 100% Se. With the field that a long polar wave brings, the polar vibrations reach 268 cm⁻¹ at most, so the highest frequency is still the 293 of one that isn't polar.", "The lowest frequency is too near zero to tell whether the crystal would distort, since for such a vibration a real one under 20 cm⁻¹ can't be told from an imaginary one."], "on_the_method": {"caveats": ["The lowest frequency is too near zero to tell whether the crystal would distort, since for such a vibration a real one under 20 cm⁻¹ can't be told from an imaginary one."]}}, "run_times": {"this_calculation": ["Our DFT code, r²SCAN0 DFPT Γ-point phonons with their ground state (12 atoms, 18 k-points): 8.8 min on 16 vCPUs (AMD EPYC).", "Our DFT code, r²SCAN DFPT Γ-point phonons with their ground state, 2 runs (12 atoms): 2.6 min (18 k-points) and 8.1 min (90 k-points) on 16 vCPUs (Intel Xeon).", "Our DFT code, r²SCAN0 single point (12 atoms, 36 k-points): 99 s on 16 vCPUs (Intel Xeon).", "Our DFT code, r²SCAN0 DFPT permittivity and Born charges with their ground state (12 atoms, 36 k-points): 8.2 min on 32 vCPUs (AMD EPYC).", "Our DFT code, r²SCAN DFPT permittivity and Born charges with their ground state, 2 runs (12 atoms): 66 s (36 k-points) and 4.8 min (90 k-points, 800-point k-mesh for the field's response in a reduced basis) on 16 vCPUs (AMD EPYC).", "Together these used 12 vCPU-hours."]}}